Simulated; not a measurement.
{"formula": "KBe2(BO3)F2", "space_group": "R32", "property": "dielectric response", "method": {"name": "r²SCAN perturbation theory, at 0 K", "program": "dft", "known_error": "In our tests against measurements, in r²SCAN, electronic permittivities of main-group and closed-shell compounds were typically 4% too high (65 crystals), and static ones under 20 were 4% off (85, mostly measured at room temperature)."}, "notes": ["The indices and the reflectance, at normal incidence, hold well below the gap and above the vibrations, and the polarisability is by Clausius and Mossotti's relation. A single permittivity is a mean over directions, and the single index and the reflectance follow from the mean electronic permittivity. The principal indices are listed lowest first, and the birefringence is their spread.", "Tensors have x along a and y in the plane of a and b, and a Born tensor is that of the atom at its site's listed position, with a row for each direction of the field.", "The listed frequencies are harmonic, at Γ and transverse, with each degenerate set given once. Stability away from Γ wasn't calculated.", "The static permittivity is for a cell that keeps its shape, so it leaves out any part from a piezoelectric strain.", "The remaining notes are on the crystal's structure and ground state.", "The gap in r²SCAN is typically 20 to 30% too narrow, by our tests."], "values": {"static_permittivity": 5.21, "electronic_permittivity": 2.15, "ionic_permittivity": 3.07, "refractive_index": 1.47, "principal_refractive_indices": [1.411, 1.491, 1.491], "birefringence": 0.081, "reflectance_below_the_gap": 0.036, "electronic_polarisability_Å3_per_formula_unit": 6.92, "static_permittivity_tensor": [[5.18, 0, 0], [0, 5.18, 0], [0, 0, 5.27]], "electronic_permittivity_tensor": [[2.22, 0, 0], [0, 2.22, 0], [0, 0, 1.99]], "born_charges_e": [{"site": "K", "mean": 1.19, "tensor": [[1.18, 0, 0], [0, 1.18, 0], [0, 0, 1.2]]}, {"site": "Be", "mean": 1.8, "tensor": [[1.9, -0.14, 0], [0.14, 1.9, 0], [0, 0, 1.59]]}, {"site": "B", "mean": 2.02, "tensor": [[2.71, 0, 0], [0, 2.71, 0], [0, 0, 0.63]]}, {"site": "O", "mean": -1.59, "tensor": [[-2.33, 0, 0], [0, -1.61, -0.2], [0, -0.19, -0.82]]}, {"site": "F", "mean": -1.03, "tensor": [[-0.9, 0.03, 0], [-0.03, -0.9, 0], [0, 0, -1.29]]}], "infrared_active_frequencies_cm-1": [82, 107, 143, 216, 352, 405, 597, 659, 730, 751, 800, 867, 1312], "permittivity_that_each_adds": [0.16, 0.91, 0.71, 0.12, 0.12, 0.0, 0.01, 0.02, 0.0, 0.57, 0.08, 0.18, 0.19], "other_optical_frequencies_cm-1": [347, 896, 996], "highest_polar_longitudinal_frequency_cm-1": 1412}, "measured": ["The measured refractive index is 1.404, for light of 400 nm polarised along c (quoted by Kang et al., arXiv:2012.07260, 2020).", "The measured refractive index is 1.492, for light of 400 nm polarised in the basal plane (quoted by Kang et al., arXiv:2012.07260, 2020).", "The measured birefringence is about 0.088 (quoted by Kang and Lin, Light: Science & Applications, 2022).", "An index that is measured with visible or near-infrared light lies above its long-wavelength limit, and the more so the nearer the light is to the gap.", "Measured: refractive index 1.492 (at 400 nm, in the basal plane).", "Measured: refractive index 1.487 (at 400 nm, in the basal plane).", "Measured: size of the birefringence 0.0848 (single crystal, at 546 nm).", "Measured: size of the birefringence 0.08 (single crystal, at 200 nm).", "Measured: size of the birefringence 0.088 (at 400 nm, optically negative)."], "structure": {"cell": {"a": 4.425, "c": 18.535}, "sites": [["K", "3a", 0, 0, 0], ["Be", "6c", 0, 0, 0.1976], ["B", "3b", 0, 0, 0.5], ["O", "9e", 0.6906, 0, 0.5], ["F", "6c", 0, 0, 0.2797]], "relaxed_in": "r²SCAN", "starting_structure": "a measured one from the Crystallography Open Database"}, "ground_state": {"method": "r²SCAN", "program": "dft", "energy_above_hull_meV_per_atom": 0, "magnetic_order": "none"}, "notes_on_the_results": {"notes": ["Of the 3.07 that the ions add to the mean permittivity, 0.91 comes from the vibration at 107 cm⁻¹ (kinetic energy 74% K and 15% O), 0.71 from that at 143 cm⁻¹ (44% K, 42% F and 13% O) and 0.57 from that at 751 cm⁻¹ (82% Be and 17% O). The lowest vibration that adds 0.1 or more is at 82 cm⁻¹ (44% O, 29% K and 17% F), and adds 0.16. The polar vibrations' mean frequency, weighted by what each adds and taken over inverse squares, is 146 cm⁻¹.", "The lowest optical vibration's kinetic energy is 44% O, 29% K and 17% F, and the highest one's 74% B and 25% O."]}, "run_times": {"this_property": ["r²SCAN DFPT Γ-point phonons, permittivity and Born charges with their ground state (9 atoms, 108 k-points, further k-points of its own for the field's response): 17 s on 16 vCPUs (AMD EPYC)."]}}